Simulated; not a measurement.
{"molecule": "Hf(OtBu)3", "what": "How tris(tert-butoxo)hafnium ionises, takes up an electron and breaks into ions, in the gas", "formula": "C12H27HfO3", "ligands": {"OtBu": "tert-butoxo"}, "about": "Each species is calculated as one molecule in vacuum, in its lowest form found. Molecules are chosen to fill series, and some have never been made.", "series": ["The ions of M(OtBu)3, in the gas", "The ions of HfX3, in the gas", "The ions of HfCl₃₋ₙ(OtBu)ₙ, in the gas", "The ions of Hf(OtBu)ₙ, in the gas", "Ions by the loss of OtBu from M(OtBu)3, in the gas", "Ions by the loss of X from HfX3, in the gas", "Ions by the loss of OtBu from Hf(OtBu)ₙ, in the gas"], "method": {"program": "PySCF 2.15.1, with density fitting. Our own code converges most of its orbitals, by direct minimisation, moves the atoms, and does some of its sums in a faster order.", "structures": "Relaxed in ωB97X-D3(BJ) and def2-TZVP (def2-SVP on C and H past 12 atoms), with core potentials beyond Kr, and with diffuse s and p functions for an anion. Differences of its forces gave the harmonic vibrations. Hirshfeld's charges and spins rest on spherical, spin-restricted Hartree–Fock atoms in their ground configurations, with fractional fillings.", "search": "A neutral's shapes, conformers and spins were searched with the learned potential OrbMol-v2, and then with DFT. Each ion was relaxed in its likely spins, first in def2-SVP, from the neutral's structure, from forms that the potential proposed and, with up to 8 atoms, from stretched and bent ones. It's the lowest form that any start reached, even if its bonds changed. Other isomers weren't searched for, and may lie lower.", "energies": "Differences of single points on those structures, with all electrons and scalar relativity (X2C), in x2c-TZVPPall with diffuse s, p and d functions (on H, x2c-TZVPall with a diffuse s). Each electronic state is the lowest found in ωB97X-D3(BJ), and the other methods start from it. Open shells are unrestricted, and so is a singlet where that was found to lower it. The main method is ωB97M-V, whose VV10 term is added after convergence, and B2GP-PLYP is a double hybrid. Each species has the spin that is lowest in ωB97M-V, unless all three other functionals put another lower. PBE0, and r²SCAN more so, tend to spread a hole or an extra electron too widely, which makes such ions too stable. An anion counts only if it holds its electron, in ωB97M-V and at its own structure, since the energy of one that doesn't depends on the basis.", "shared_terms": "Every method's value includes the same spin–orbit shift, from two-component X2C with Boettger's screening, in a split-valence basis, with 30% exact and 70% non-collinear Slater exchange, whose spin part is scaled where a transition metal's spin would otherwise change. In tests that scaling itself lowered a state by up to 0.14 eV (2% of an ionisation energy), and which states had it isn't recorded. The shift can also miss much of a degenerate level's lowering, which matters most in small radicals of heavy metals. Adiabatic values and thresholds are for 0 K, with the same unscaled zero-point energies. Vertical ones have none. An affinity is positive where the anion lies below the neutral.", "neutrals_whose_search_was_refined_in_PBE0-D3(BJ)_in_dft": ["Hf(OtBu)3", "OtBu"]}, "checks_against_measurements": ["On 24 measured vertical ionisation energies of transition metals' compounds (d⁰ and d¹⁰ halides and oxides, metallocenes and two carbonyls), ωB97M-V is off by a mean of 0.22 eV (2.3%), which passes the limit of 5% that was set beforehand, as do its trends. It had no case like this one, so this counts as unchecked.", "On 23 measured adiabatic ionisation energies of transition metals' compounds (small oxides, carbonyls, Cp compounds and three monofluorides), ωB97M-V is off by a mean of 0.22 eV (2.9%), which passes the limit of 5% that was set beforehand, as do its trends. It had no case like this one, so this counts as unchecked.", "On 36 measured adiabatic electron affinities of transition metals' compounds (mostly oxides and carbonyls, with only two halides), ωB97M-V is off by a mean of 0.20 eV (9.8%), which passes the limit of 12% that was set beforehand, as do its trends. It had no case like this one, so this counts as unchecked.", "On 14 measured vertical detachment energies (two thirds of them of metal halides' closed-shell anions), ωB97M-V is off by a mean of 0.13 eV (2.7%), but that is too few to judge. It gave no value for 1 more. Its mean signed error is -2.0%, and its largest is 0.22 eV. Its differences between related molecules are 17% off, and 5 of the 5 that are clearly not zero have the right sign. The other methods' mean errors are PBE0-D3(BJ) 11.1% on 14, r²SCAN-D4 15.0% on 14, B2GP-PLYP-D3(BJ) 5.4% on 14, CCSD(T) 1.2% on 14.", "On 16 measured thresholds of dissociative ionisation (of halomethanes, three hydrides and three carbonyls), ωB97M-V is off by a mean of 0.25 eV (2.1%), which passes the limit of 3% that was set beforehand, as do its trends. It had no case like this one, so this counts as unchecked.", "Vertical affinities and the other thresholds have no check of their own."], "check_of_the_search": "120 of these molecules, of up to 25 atoms, were drawn at random and calculated again from other starts, with twice the search. Of 63 main-group ones, 59 kept their ionisation energies and adiabatic affinity within 0.05 eV (about 0.5% of an ionisation energy), and in 1 a value changed by over 0.2 eV or only one search found the ion. Of 57 with a transition metal, 54 kept their ionisation energies and adiabatic affinity within 0.05 eV (about 0.5% of an ionisation energy), and in none a value changed by over 0.2 eV or only one search found the ion.", "check_in_a_second_code": "Psi4 1.11 repeated ωB97M-V's single points for 56 small molecules drawn at random, from its own first guess and with no search for the electronic state. Of 99 adiabatic ionisation energies and affinities, 88 agree within 0.02 eV (about 0.2% of an ionisation energy, or 1% of an affinity), and 9 differ by over 0.1 eV. In 8 of those Psi4's total energies are the higher, as they would be if it stopped in a higher state. The median difference is 0.3 meV. ", "ionisation": {"vertical_ionisation_energy": {"eV": {"ωB97M-V": 5.91, "PBE0-D3(BJ)": 5.94, "r²SCAN-D4": 6.01, "B2GP-PLYP-D3(BJ)": 5.84}, "agreement": "They agree on its sign, and span 0.17 eV (3% of ωB97M-V's).", "of_which_eV": {"spin–orbit": 0.0}}, "adiabatic_ionisation_energy": {"eV": {"ωB97M-V": 5.59, "PBE0-D3(BJ)": 5.58, "r²SCAN-D4": 5.62, "B2GP-PLYP-D3(BJ)": 5.54}, "agreement": "They agree on its sign, and span 0.08 eV (1% of ωB97M-V's).", "of_which_eV": {"zero-point": 0.05, "spin–orbit": -0.04}}, "the_ion's_relaxation_from_the_neutral's_structure_in_ωB97M-V_eV": -0.32, "the_orbital_that_is_emptied_in_ωB97M-V": {"percent_on": {"Hf 5d": 53, "Hf 6s": 41, "beyond the free atoms' filled and partly filled shells": 5}, "rms_radius_Å": 1.7, "without_that_electron_it_is_a": "singlet"}}, "attachment": {"vertical_electron_affinity": {"eV": {"ωB97M-V": 0.3, "PBE0-D3(BJ)": 0.24, "r²SCAN-D4": 0.22, "B2GP-PLYP-D3(BJ)": 0.33}, "agreement": "They agree on its sign, and span 0.11 eV (37% of ωB97M-V's).", "of_which_eV": {"spin–orbit": 0.0}}, "adiabatic_electron_affinity": {"eV": {"ωB97M-V": 0.38, "PBE0-D3(BJ)": 0.3, "r²SCAN-D4": 0.27, "B2GP-PLYP-D3(BJ)": 0.39}, "agreement": "They agree on its sign, and span 0.12 eV (32% of ωB97M-V's).", "of_which_eV": {"zero-point": 0.06, "spin–orbit": -0.01}}, "anion's_vertical_detachment_energy": {"eV": {"ωB97M-V": 0.44, "PBE0-D3(BJ)": 0.37, "r²SCAN-D4": 0.35, "B2GP-PLYP-D3(BJ)": 0.45}, "agreement": "They agree on its sign, and span 0.10 eV (23% of ωB97M-V's).", "of_which_eV": {"spin–orbit": 0.0}}, "the_ion's_relaxation_from_the_neutral's_structure_in_ωB97M-V_eV": -0.03, "the_extra_electron's_orbital_in_the_relaxed_anion_in_ωB97M-V": {"percent_on": {"Hf 6s": 46, "Hf 5d": 44, "beyond the free atoms' filled and partly filled shells": 5}, "rms_radius_Å": 2.4, "without_that_electron_it_is_a": "doublet"}}, "breaking": {"a_threshold_is": "The least energy that an electron has to bring, for two parts at rest in their lowest forms. An ion can appear later than that, since no barrier or rate of breaking is calculated, and attachment happens only at the molecule's resonances, which aren't calculated either. A negative threshold means that the step gives out energy. To break a bond into neutrals or an ion pair, an electron usually has to excite the molecule first, which can take several eV more than the energy given. Only the breaks that are listed were calculated, and another, such as one within a ligand or the loss of H2 or HX, may need less.", "breaks": [{"parts": [{"species": "Hf(OtBu)2", "name": "bis(tert-butoxo)hafnium", "spins": {"Hf(OtBu)2": "singlet", "Hf(OtBu)2⁺": "doublet", "Hf(OtBu)2⁻": "doublet"}, "in_ωB97M-V_eV": {"adiabatic ionisation energy": 6.04, "adiabatic electron affinity": 0.15}}, {"species": "OtBu", "name": "tert-butoxyl radical", "spins": {"OtBu": "doublet", "OtBu⁺": "singlet", "OtBu⁻": "singlet"}, "in_ωB97M-V_eV": {"adiabatic ionisation energy, to OtBu⁺ (rearranged)": 5.83, "adiabatic electron affinity": 1.78}, "notes": ["OtBu⁺ has 1 stretched or broken C–C bond (2.40 Å) and 1 new C–O contact at a bonding distance (1.47 Å).", "In the search's def2-SVP, the lowest form with the neutral's bonds is a triplet 3.6 eV higher, which may not be a minimum."]}], "thresholds": [{"bond dissociation energy at 0 K": "Hf(OtBu)3 → Hf(OtBu)2 + OtBu", "eV": {"ωB97M-V": 4.88, "PBE0-D3(BJ)": 4.97, "r²SCAN-D4": 5.29, "B2GP-PLYP-D3(BJ)": 5.05}, "agreement": "They agree on its sign, and span 0.41 eV (8% of ωB97M-V's).", "of_which_eV": {"zero-point": -0.06, "spin–orbit": 0.04}}, {"dissociative ionisation": "e⁻ + Hf(OtBu)3 → Hf(OtBu)2⁺ + OtBu + 2 e⁻", "eV": {"ωB97M-V": 10.93, "PBE0-D3(BJ)": 10.68, "r²SCAN-D4": 10.77, "B2GP-PLYP-D3(BJ)": 10.91}, "agreement": "They agree on its sign, and span 0.25 eV (2% of ωB97M-V's).", "of_which_eV": {"zero-point": -0.04, "spin–orbit": 0.01}, "dissociation_energy_of_Hf(OtBu)3⁺_into_these_in_ωB97M-V_eV": 5.33}, {"dissociative ionisation": "e⁻ + Hf(OtBu)3 → Hf(OtBu)2 + OtBu⁺ (rearranged) + 2 e⁻", "eV": {"ωB97M-V": 10.71, "PBE0-D3(BJ)": 10.87, "r²SCAN-D4": 11.22, "B2GP-PLYP-D3(BJ)": 10.86}, "agreement": "They agree on its sign, and span 0.51 eV (5% of ωB97M-V's).", "of_which_eV": {"zero-point": -0.01, "spin–orbit": 0.04}, "dissociation_energy_of_Hf(OtBu)3⁺_into_these_in_ωB97M-V_eV": 5.12}, {"dissociative attachment": "e⁻ + Hf(OtBu)3 → Hf(OtBu)2⁻ + OtBu", "eV": {"ωB97M-V": 4.74, "PBE0-D3(BJ)": 4.71, "r²SCAN-D4": 4.81, "B2GP-PLYP-D3(BJ)": 4.93}, "agreement": "They agree on its sign, and span 0.22 eV (5% of ωB97M-V's).", "of_which_eV": {"zero-point": -0.12, "spin–orbit": -0.03}, "dissociation_energy_of_Hf(OtBu)3⁻_into_these_in_ωB97M-V_eV": 5.12}, {"dissociative attachment": "e⁻ + Hf(OtBu)3 → Hf(OtBu)2 + OtBu⁻", "eV": {"ωB97M-V": 3.11, "PBE0-D3(BJ)": 3.3, "r²SCAN-D4": 3.58, "B2GP-PLYP-D3(BJ)": 3.22}, "agreement": "They agree on its sign, and span 0.47 eV (15% of ωB97M-V's).", "of_which_eV": {"zero-point": -0.11, "spin–orbit": 0.04}, "dissociation_energy_of_Hf(OtBu)3⁻_into_these_in_ωB97M-V_eV": 3.49}, {"ion pair": "e⁻ + Hf(OtBu)3 → Hf(OtBu)2⁺ + OtBu⁻ + e⁻", "eV": {"ωB97M-V": 9.15, "PBE0-D3(BJ)": 9.01, "r²SCAN-D4": 9.06, "B2GP-PLYP-D3(BJ)": 9.08}, "agreement": "They agree on its sign, and span 0.14 eV (2% of ωB97M-V's).", "of_which_eV": {"zero-point": -0.09, "spin–orbit": 0.01}}]}], "notes": ["In ωB97M-V the lowest dissociative ionisation here is e⁻ + Hf(OtBu)3 → Hf(OtBu)2 + OtBu⁺ (rearranged) + 2 e⁻, at 10.71 eV. Another is lower in PBE0-D3(BJ) and r²SCAN-D4.", "Of the thresholds given, the lowest whose ion keeps its own bonds is e⁻ + Hf(OtBu)3 → Hf(OtBu)2⁺ + OtBu + 2 e⁻, at 10.93 eV.", "In ωB97M-V the lowest dissociative attachment here is e⁻ + Hf(OtBu)3 → Hf(OtBu)2 + OtBu⁻, at 3.11 eV. It's the lowest in the other methods too."]}, "structures": [{"species": "Hf(OtBu)3", "spin": "doublet", "⟨S²⟩_in_ωB97M-V": 0.75, "in_ωB97X-D3(BJ)": {"parts": [{"part": "Hf", "count": 1, "Hirshfeld_charge_e": 0.61, "Hirshfeld_spin": 0.93}, {"part": "OtBu", "count": 3, "distances_Å": {"Hf–O": 1.927}, "Hirshfeld_charge_e": -0.21, "Hirshfeld_spin": 0.02}], "angles_degrees": {"O–Hf–O": [119, 120]}, "zero_point_energy_eV": 10.277, "atoms_Å": "Hf 0.000 0.000 0.000; C 1.604 -2.806 -2.611; C 0.240 -2.112 -2.569; C 0.032 -1.251 -3.819; C -0.886 -3.140 -2.426; O 0.212 -1.264 -1.439; H 1.757 -3.396 -1.694; H 1.678 -3.482 -3.478; H 2.409 -2.058 -2.680; H 0.828 -0.494 -3.894; H -0.937 -0.730 -3.764; H 0.046 -1.866 -4.733; H -1.860 -2.631 -2.368; H -0.903 -3.832 -3.283; H -0.747 -3.728 -1.505; C -1.704 -2.349 2.847; C -0.908 -1.054 3.034; C -1.795 0.048 3.620; C 0.313 -1.295 3.927; O -0.449 -0.628 1.767; H -2.563 -2.173 2.180; H -1.066 -3.123 2.394; H -2.082 -2.726 3.811; H -2.177 -0.234 4.614; H -1.222 0.984 3.719; H -2.654 0.237 2.956; H 0.009 -1.631 4.931; H 0.962 -2.066 3.481; H 0.898 -0.368 4.029; C -1.777 3.657 -0.108; C -0.522 3.182 -0.846; C 0.679 4.064 -0.492; C -0.755 3.167 -2.360; O -0.236 1.863 -0.428; H -2.628 3.000 -0.347; H -2.041 4.687 -0.395; H -1.611 3.628 0.980; H 1.583 3.695 -1.000; H 0.859 4.043 0.594; H 0.506 5.109 -0.798; H -1.600 2.505 -2.606; H -0.980 4.176 -2.739; H 0.141 2.790 -2.877"}}, {"species": "Hf(OtBu)3⁺", "spin": "singlet", "starts_relaxed": {"by the learned potential": 40, "by DFT": 3}, "in_ωB97X-D3(BJ)": {"parts": [{"part": "Hf", "count": 1, "Hirshfeld_charge_e": 1.15}, {"part": "OtBu", "count": 3, "distances_Å": {"Hf–O": 1.873}, "Hirshfeld_charge_e": -0.05}], "angles_degrees": {"O–Hf–O": [111, 112]}, "zero_point_energy_eV": 10.328, "atoms_Å": "Hf 0.000 0.000 0.000; C -2.363 -0.658 -3.016; C -1.487 -1.732 -2.375; C -2.322 -2.777 -1.642; C -0.545 -2.371 -3.391; O -0.659 -1.071 -1.388; H -1.742 0.117 -3.490; H -3.009 -1.102 -3.788; H -3.010 -0.184 -2.261; H -2.964 -2.301 -0.885; H -1.672 -3.513 -1.143; H -2.969 -3.315 -2.351; H 0.112 -3.107 -2.903; H -1.124 -2.891 -4.168; H 0.078 -1.606 -3.880; C -0.928 -1.316 3.861; C -1.695 -0.594 2.757; C -2.874 -1.423 2.254; C -2.130 0.803 3.192; O -0.782 -0.431 1.645; H -0.585 -2.303 3.514; H -0.056 -0.726 4.180; H -1.578 -1.467 4.736; H -3.598 -1.588 3.066; H -3.393 -0.901 1.434; H -2.532 -2.404 1.892; H -2.825 0.740 4.042; H -1.261 1.402 3.501; H -2.645 1.322 2.368; C -0.477 3.961 0.657; C -0.686 3.157 -0.623; C 0.102 3.736 -1.794; C -2.168 3.008 -0.960; O -0.174 1.824 -0.381; H -1.016 3.498 1.498; H -0.855 4.986 0.529; H 0.593 4.019 0.908; H -0.031 3.117 -2.695; H 1.174 3.789 -1.553; H -0.249 4.753 -2.022; H -2.712 2.547 -0.120; H -2.617 3.993 -1.156; H -2.301 2.385 -1.858"}}, {"species": "Hf(OtBu)3⁻", "spin": "singlet", "spins_relaxed": ["singlet", "triplet"], "starts_relaxed": {"by the learned potential": 72, "by DFT": 6}, "in_ωB97X-D3(BJ)": {"parts": [{"part": "Hf", "count": 1, "Hirshfeld_charge_e": 0.2}, {"part": "OtBu", "count": 3, "distances_Å": {"Hf–O": 1.958}, "Hirshfeld_charge_e": -0.4}], "angles_degrees": {"O–Hf–O": [120]}, "zero_point_energy_eV": 10.216, "atoms_Å": "Hf 0.000 0.000 0.000; C 1.855 -2.621 -2.694; C 0.453 -1.995 -2.634; C 0.255 -1.033 -3.815; C -0.617 -3.096 -2.668; O 0.330 -1.282 -1.443; H 2.001 -3.291 -1.832; H 2.002 -3.197 -3.624; H 2.617 -1.828 -2.636; H 1.011 -0.232 -3.773; H -0.739 -0.564 -3.747; H 0.342 -1.554 -4.785; H -1.617 -2.641 -2.592; H -0.559 -3.690 -3.597; H -0.486 -3.770 -1.806; C -1.503 -2.292 3.058; C -0.663 -1.007 3.122; C -1.488 0.127 3.751; C 0.610 -1.251 3.946; O -0.300 -0.640 1.829; H -2.397 -2.118 2.439; H -0.916 -3.097 2.587; H -1.818 -2.623 4.064; H -1.802 -0.120 4.780; H -0.889 1.052 3.774; H -2.382 0.317 3.137; H 0.371 -1.545 4.983; H 1.210 -2.047 3.477; H 1.222 -0.335 3.964; C -1.582 3.798 -0.302; C -0.306 3.196 -0.910; C 0.913 4.047 -0.525; C -0.436 3.123 -2.439; O -0.133 1.908 -0.408; H -2.446 3.163 -0.555; H -1.764 4.822 -0.673; H -1.494 3.827 0.796; H 1.828 3.591 -0.936; H 1.016 4.076 0.572; H 0.821 5.080 -0.904; H -1.293 2.484 -2.706; H -0.579 4.123 -2.884; H 0.472 2.669 -2.867"}}], "run_times": ["ωB97X-D3(BJ) relaxations of a neutral species, with its vibrations, and its single points in four functionals and with spin–orbit coupling, and its ions at that structure, its Hartree–Fock orbitals and its dipole in small fields, in PySCF (43 atoms): 4,896 s on 32 vCPUs (AMD EPYC).", "search over the ions' shapes, conformers and spins, with the learned potential OrbMol-v2, 3 runs (14 to 43 atoms): 132 to 394 s each on 4 vCPUs (AMD EPYC).", "ωB97X-D3(BJ) relaxations of a cation, with its vibrations, and its single points in four functionals and with spin–orbit coupling, in PySCF (43 atoms): 3,026 s on 32 vCPUs (AMD EPYC).", "ωB97X-D3(BJ) relaxations of an anion, with its vibrations, and its single points in four functionals and with spin–orbit coupling, in PySCF (43 atoms): 6,300 s on 32 vCPUs (Intel Xeon).", "search over shapes, conformers and spins, with the learned potential OrbMol-v2 (29 atoms): 139 s on 4 vCPUs (AMD EPYC).", "ωB97X-D3(BJ) relaxations of a neutral species, with its vibrations, and its single points in four functionals and with spin–orbit coupling, and its ions at that structure, its Hartree–Fock orbitals and its dipole in small fields, in PySCF (29 atoms): 3,694 s on 16 vCPUs (AMD EPYC).", "ωB97X-D3(BJ) relaxations of a cation, with its vibrations, and its single points in four functionals and with spin–orbit coupling, in PySCF (29 atoms): 2,062 s on 16 vCPUs (AMD EPYC).", "ωB97X-D3(BJ) relaxations of an anion, with its vibrations, and its single points in four functionals and with spin–orbit coupling, in PySCF (29 atoms): 3,024 s on 16 vCPUs (AMD EPYC).", "ωB97X-D3(BJ) relaxations of a neutral species, with its vibrations, and its single points in four functionals and with spin–orbit coupling, and its ions at that structure, its Hartree–Fock orbitals and its dipole in small fields, in PySCF (14 atoms): 989 s on 4 vCPUs (AMD EPYC).", "ωB97X-D3(BJ) relaxations of a cation, with its vibrations, and its single points in four functionals and with spin–orbit coupling, in PySCF (14 atoms): 421 s on 4 vCPUs (AMD EPYC).", "ωB97X-D3(BJ) relaxations of an anion, with its vibrations, and its single points in four functionals and with spin–orbit coupling, in PySCF (14 atoms): 438 s on 4 vCPUs (AMD EPYC)."]}